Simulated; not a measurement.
{"formula": "CuInHfS4", "space_group": "Imma", "property": "point defect", "of": {"defect": "interstitial H"}, "method": {"name": "r²SCAN supercell at one k-point, searched from several starting structures in PBEsol, corrected for its size, and set against HSE06's band edges", "program": "VASP 6.6.1, with our DFT code for the band edges and the permittivity, and pydefect 0.10.1 for the correction", "known_error": "Hydrogen's levels were 0.07 eV from measured ones on average in eight semiconductors; formation energies were 0.5 eV off for Schottky and Frenkel pairs, nearly all in halides, and a like calculation of neutral oxygen vacancies was 0.8 eV off."}, "notes": ["Charges from +1 to −1 were calculated, in a supercell of 56 atoms whose images lie 10.4 Å apart. There, at one mean-value k-point, away from Γ, VASP relaxed 13 defect structures with PBEsol, and then, with r²SCAN, the best at each charge that the defect held. A relaxation stops, often at its first step in the second functional, once it is predicted to gain under 4 meV more in the first or 8 meV in the second, and that gain is counted. One that runs out of steps may have up to 50 meV left. The size correction (after Kumagai and Oba) uses a static permittivity of 16 to 31 by axis, from our DFT code's perturbation theory with r²SCAN. That functional gives this crystal a direct gap of only 0.54 eV, so the permittivity is a rough one, from a coarse k-mesh that avoids the points of high symmetry.", "H₂ is taken as no richer than at 1000 K and 1 bar, and all else is at 0 K. Steam and hydrogen's other gaseous compounds are counted only as solids at 0 K, so in a crystal that hydrogen reduces easily the true formation energy is higher.", "Only its likeliest places were calculated, so a lower one may have been missed. Only the nearest neighbours are listed, so longer bonds may be left out.", "The remaining notes are on the crystal's structure and ground state.", "r²SCAN puts Cu's and Ag's filled d levels too high, so such a compound's gap is typically 0.6 to 1.1 eV too narrow, and can close."], "values": {"host_band_gap_eV": 1.3, "stable_charges": [1, -1], "transition_levels": [{"charges": "+1/-1", "above_valence_band_eV": 1.15, "below_conduction_band_eV": 0.15}], "formation_energy_with_fermi_level_at_valence_band_top_eV": {"+1": 0.5, "-1": 2.8}, "formation_energy_with_fermi_level_in_mid_gap_eV": 1.15, "growth_for_these_energies": {"favours_the_defect": "most", "chemical_potentials_from_elements_at_0_K_eV": {"H": -0.71}, "in_equilibrium_with": ["H₂ gas at 1000 K and 1 bar"]}}, "structure": {"cell": {"a": 7.321, "b": 7.398, "c": 10.643}, "sites": [["Cu", "4e", 0, 0.25, 0.6203], ["In", "4a", 0, 0, 0], ["Hf", "4c", 0.25, 0.25, 0.25], ["S", "8h", 0, 0.0093, 0.2546], ["S", "8i", 0.2469, 0.25, 0.0085]], "relaxed_in": "r²SCAN", "starting_structure": "a calculated one from the Alexandria database"}, "ground_state": {"method": "r²SCAN", "program": "our DFT code", "energy_above_hull_meV_per_atom": 26, "magnetic_order": "none"}, "notes_on_the_results": {"notes": ["Aligned by the mean electrostatic potential, HSE06's valence-band top lies 0.60 eV below r²SCAN's, and its conduction-band bottom 0.14 eV above r²SCAN's, whose gap is 0.56 eV with the supercell's settings. These values leave out spin–orbit coupling, which hardly changes the ground state's gap. Unless it is said below, a deep level stays put while those edges move, so its depth changes by that edge's shift.", "The level (+1/−1) takes more than one electron at once (negative U), and there the charge 0 lies 0.14 eV higher by a hydrogen-like estimate.", "At a charge of +1, it has 1 S at 1.34 Å. At a charge of −1, it has 2 Hf at 1.87 Å and 2 S at 2.26 Å."]}, "run_times": {"this_property": ["Our DFT code, r²SCAN single point (14 atoms, 45 k-points): 16 s on 4 vCPUs (Intel Xeon).", "Our DFT code, HSE06 single point (14 atoms, 4×4×4 k-mesh): 1.7 min on 16 vCPUs (Intel Xeon).", "Our DFT code, r²SCAN single point with band energies (14 atoms, 4×4×4 k-mesh, bands at 4 k-points): 14 s on 4 vCPUs (Intel Xeon).", "Our DFT code, r²SCAN DFPT permittivity and Born charges with their ground state (14 atoms, 3×3×3 k-mesh): 4.8 min on 16 vCPUs (Intel Xeon).", "Our DFT code, r²SCAN DFPT Γ-point phonons with their ground state (14 atoms, 3×3×3 k-mesh): 13 min on 16 vCPUs (Intel Xeon).", "pydefect, finite-size charge corrections, 13 runs: 2 to 3 s each on 4 vCPUs, summing to 35 s.", "Its runs, timed or not, include those on the perfect crystal, and any on an element, but not those behind its hull of competing phases."]}}